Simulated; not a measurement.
{"formula": "Fe3Al", "space_group": "P4/mmm", "property": "Bader charges", "method": {"name": "r²SCAN, with Bader's analysis of the density", "program": "our DFT code", "known_error": "In our tests on over 100 crystals, our DFT code's and VASP's mean charges of an element differed by 0.01 e in the median, and by about 0.3 e at most, in perchlorates, where our DFT code's match a calculation with all the electrons."}, "notes": ["Sites are numbered by element in the order of the structure's list, and are given only where an element's atoms differ by 0.05 e or more.", "A Bader charge is not an oxidation state: in a salt it's usually smaller, and in an alloy it also counts how the atoms share the space.", "Our own script averages the atoms' charges, and gives any maximum of the density on a bond between two like atoms of a non-metal or metalloid to those atoms.", "Electrons between the atoms, as in an electride, count as an atom's unless the density has a maximum there.", "The remaining notes are on the crystal's structure and ground state.", "r²SCAN puts the magnetic metals Cr, Fe and Co too low in energy beside many of their compounds, so one that has been made can seem unstable, most of all where that element is among its competing phases.", "r²SCAN can give a metal moments that are too large, or that the real one lacks, and can choose the wrong order."], "caution": "The crystal's structure or ground state is in some doubt; see the notes after the results.", "values": {"mean_charges_e": {"Fe": -0.45, "Al": 1.34}, "charges_of_unlike_sites_e": {"Fe1": -0.09, "Fe2": -0.62}, "mean_basin_volumes_Å3": {"Fe": 13.6, "Al": 8.0}}, "structure": {"cell": {"a": 3.02, "c": 5.355}, "sites": [["Fe", "1a", 0, 0, 0], ["Fe", "2h", 0.5, 0.5, 0.2387], ["Al", "1b", 0, 0, 0.5]], "relaxed_in": "r²SCAN", "starting_structure": "a calculated one from the Alexandria database"}, "ground_state": {"method": "r²SCAN", "program": "our DFT code", "energy_above_hull_meV_per_atom": 49, "magnetic_order": "ferromagnetic"}, "notes_on_the_results": {"notes": ["The remaining notes are on the crystal's structure and ground state.", "The crystal lies 49 meV per atom above another structure of this formula, one from our own calculations in space group R-3m."]}, "run_times": {"this_property": ["Our DFT code, r²SCAN single point with Bader charges (4 atoms, 4,356 k-points, spin-polarised): 72 s on 4 vCPUs (Intel Xeon)."]}}